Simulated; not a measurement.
{"formula": "UOBr3", "space_group": "P4_2/mnm", "property": "altermagnetism and spin splitting", "method": {"name": "r²SCAN+rVV10", "program": "dft", "known_error": "Its classing of a given order agreed with a second analysis for all 137 antiferromagnets in our tests, so it is as sure as the calculated order and structure."}, "notes": ["The values leave out spin–orbit coupling.", "The remaining notes are on the crystal's structure and ground state.", "A partly filled 5f shell has several states in r²SCAN, and a calculation can end in one that is up to 0.1 eV per atom above the lowest, with another gap and another ranking of the magnetic orders.", "The moments on uranium are the spins alone, without the orbital moment, which opposes the spin and is usually as large or larger. The real moments on uranium, and their order, may be quite different, or they may vanish.", "r²SCAN puts the filled 5f levels of uranium too high and the empty ones too low, so the real gap may be much wider than r²SCAN's, as it was by 1.5 to 2 eV in our tests of three dioxides.", "With spin–orbit coupling a gap in r²SCAN+rVV10 is usually too narrow, so it needn't be nearer the real one than the gap without.", "r²SCAN+rVV10 can choose the wrong magnetic order, or give one to a crystal that really has none."], "caution": "The crystal's structure or ground state is in some doubt; see the notes after the results.", "values": {"is_altermagnet": false, "largest_spin_moment_within_a_sphere_μB": 0.93, "best_other_order_less_best_altermagnet_meV_per_magnetic_atom": -8.3}, "structure": {"cell": {"a": 12.056, "c": 4.09}, "sites": [["U", "4f", 0.1275, 0.1275, 0], ["O", "4g", 0.3787, 0.6213, 0], ["Br", "4g", 0.1098, 0.8902, 0], ["Br", "8i", 0.1159, 0.3463, 0]], "relaxed_in": "r²SCAN+rVV10", "starting_structure": "a guess, made by putting other elements into another crystal's structure, and relaxing or resizing it with learned potentials"}, "ground_state": {"method": "r²SCAN+rVV10", "program": "dft", "energy_above_hull_meV_per_atom": 6, "magnetic_order": "antiferromagnetic"}, "notes_on_the_results": {"notes": ["In the calculated order, spins are opposed in all of the U–U pairs at 4.09 Å and in all at 4.35 Å. The real crystal's pattern can be another.", "It isn't an altermagnet, since a translation takes one spin's atoms to the other's, which makes the two spins' bands the same at every k-point. Of the orders that were searched, the best altermagnet lies 8.3 meV per U higher. That compares the best order of each sort on the structure and k-points of the search's rougher runs, and so leaves out what each gains by relaxing.", "The remaining notes are on the crystal's structure and ground state.", "The crystal's relaxation moved far from the starting structure.", "The crystal lies 6 meV per atom above another structure of this formula, one built by analogy with a form of PaOBr₃, in space group C2/m.", "The ground state's band edges weren't searched for again with spin–orbit coupling, so its gap with that may be too wide."]}}